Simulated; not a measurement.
{"formula": "As2Se3", "space_group": "P2_1/c", "property": "a dopant's or impurity's charge states, levels and formation energy", "of": {"defect": "interstitial Si"}, "series": ["Guests between the atoms in As2Se3 (P2_1/c)", "Si between the atoms in different crystals"], "results": {"r²SCAN+rVV10": {"method": {"name": "r²SCAN+rVV10 supercell at one k-point, searched from several starting structures in PBEsol, with more supplied afterwards, corrected for its size, and set against HSE06's band edges, with the energies of the states that are stable or nearly so from a larger supercell of 120 atoms at four k-points", "program": "VASP 6.6.1 for the supercells and the alignment of the band edges, and our DFT code for the host's permittivities, gap in HSE06 and competing phases, with our own scripts for the search, the relaxations and the size correction", "known_error": "As it's run here, against 10 measured levels of interstitials (all in Si or Ge), this method was 0.08 eV off on average, or 7% of the gap (18% at worst), where guessing mid-gap is 27% off. Any that it didn't find in the gap (2) count as at its edge. That passed our mark. The tests of the method as it's run here weren't blind: the calculation, and our rules for which values count, were refined after results on those cases had been seen, though nothing was fitted to them. Formation energies were checked only for 8 interstitial 3d metals in Si, and were 0.43 eV (16%) from measured ones on average, and mostly too low.", "formation_energies": "They are VASP's, all raised by 0.01 eV, which is our DFT code's difference from it on single points at a charge of 0, each with its own elements. That is because VASP's PAW files here are lighter."}, "values": {"host_band_gap_in_HSE06_eV": 2.0, "stable_charges": [2, 0, -2], "further_charges_may_be_stable": true, "transition_levels": [{"charges": "+2/0", "above_valence_band_eV": 0.78, "below_conduction_band_eV": 1.22}, {"charges": "0/-2", "above_valence_band_eV": 1.65}], "formation_energy_with_fermi_level_at_valence_band_top_eV": {"+4": 0.88, "+2": 0.24, "+1": 1.04, "0": 1.79, "-1": 3.53, "-2": 5.09}, "formation_energy_with_fermi_level_in_mid_gap_eV": 1.79, "growth_for_these_energies": {"favours_the_defect": "most", "chemical_potentials_from_elements_at_0_K_eV": {"Si": -1.05}, "in_equilibrium_with": ["elemental As", "solid SiSe₂ (structure by analogy)"]}, "capture_of_a_carrier": {"check_of_the_relaxation_energy": {"method": "r²SCAN+rVV10 in VASP, on its own structures, corrected for each cell's size", "in_the_first_supercell_at_one_k_point_eV": 0.39, "in_120_atoms_with_four_k_points_eV": 0.41, "note": "With those four the defect's level is a partly filled band, which can hide a real Jahn–Teller distortion, so that cell's value may itself be too low."}, "charge_before": 2, "captures": "electron", "zero_phonon_line_eV": 1.2, "relaxation_energy_eV": 0.39, "mean_phonon_energy_meV": null, "huang_rhys_factor": null, "classical_barrier_to_nonradiative_capture_eV": 0.41, "emission_peak_if_radiative_eV": 0.8, "emission_width_at_300_K_eV": null}}, "bader_charges": {"method": "Bader's partition of r²SCAN+rVV10's density in our DFT code, on VASP's structures and spins, in units of e. They are usually much smaller than formal charges.", "by_the_cell's_charge": {"+2": {"guest": 1.92, "nearest_neighbours": [{"element": "As", "count": 1, "mean_charge": 0.15, "in_the_perfect_crystal": 0.55}, {"element": "Se", "count": 3, "mean_charge": -0.7, "in_the_perfect_crystal": -0.36}]}, "0": {"guest": 1.93, "nearest_neighbours": [{"element": "As", "count": 1, "mean_charge": -0.13, "in_the_perfect_crystal": 0.55}, {"element": "Se", "count": 3, "mean_charge": -0.75, "in_the_perfect_crystal": -0.36}]}, "−2": {"guest": 1.11, "nearest_neighbours": [{"element": "Se", "count": 3, "mean_charge": -0.67, "in_the_perfect_crystal": -0.36}]}}}, "second_code": {"method": "Our DFT code repeated the stable states in r²SCAN+rVV10 as single points on VASP's structures and spins, with its own PAW files and its own energies of the elements. It then searched each for a lower electronic state, with the spin free and the atoms held. The structures, the band edges, any change in a larger supercell and any hydrogen-like estimate are taken from the first calculation, so those aren't checked.", "levels_above_valence_band": {"(+2/0)": {"VASP_eV": 0.78, "dft_eV": 0.79, "difference_as_percent_of_the_gap": 0.5}, "(0/−2)": {"VASP_eV": 1.65, "dft_eV": 1.65, "difference_as_percent_of_the_gap": 0.3}}, "formation_energy_from_the_elements_in_mid_gap": {"VASP_eV": 0.74, "dft_eV": 0.74, "difference_as_percent": 0.8}, "search_by_charge": {"+2": "It found no state more than 0.05 eV lower.", "0": "It found no state more than 0.05 eV lower.", "−2": "It found no state more than 0.05 eV lower."}}, "g0w0": {"method": "Our DFT code ran G₀W₀ from r²SCAN, without spin–orbit coupling, on the host's own cell, with a k-mesh of 4×2×2, and on the defect's closed shells, with the supercell's 60 sites and one k-point. A closed shell's quasiparticle gives the level with the atoms held, and our own code corrects that for the cell's size, taking its charge as a point. VASP's energy of the relaxation that follows is added where an electron leaves, and subtracted where one arrives. A level that takes several electrons at once is the mean of its steps. These levels weren't converged in the cell's size or checked against measurements, and a d or f level can depend strongly on the functional from which G₀W₀ starts.", "host's_gap_eV": 2.13, "levels": {"(+2/0)": {"r²SCAN+rVV10's_level_as_percent_of_HSE06's_gap": 39, "G₀W₀'s_level_above_its_valence_band_eV": 0.86, "as_percent_of_its_gap": 40, "steps": [{"from_charge": 2, "to_charge": 1, "G₀W₀'s_level_with_the_atoms_held_eV": 1.25, "r²SCAN+rVV10's_relaxation_energy_eV": 0.4, "change_in_a_larger_supercell_eV": 0.05}, {"from_charge": 0, "to_charge": 1, "G₀W₀'s_level_with_the_atoms_held_eV": 0.47, "r²SCAN+rVV10's_relaxation_energy_eV": 0.32, "change_in_a_larger_supercell_eV": 0.01}]}}}}, "HSE06": {"method": {"name": "HSE06 supercell at one k-point, with the atoms relaxed from where r²SCAN+rVV10 left them after a search in PBEsol, and from the structures that were supplied afterwards, and corrected for its size, with r²SCAN+rVV10's changes of energy in a larger supercell of 120 atoms at four k-points", "program": "Our DFT code, after the semilocal runs in VASP 6.6.1, with our own scripts for the search, the relaxations and the size correction", "known_error": "As it's run here, against 9 measured levels of interstitials (all in Si or Ge), this method was 0.13 eV off on average, or 12% of the gap (28% at worst), where guessing mid-gap is 26% off. Any that it didn't find in the gap (2) count as at its edge. That missed our pass mark, since it lacked over a fifth of the levels. It gave no value for 1 more. The tests of the method as it's run here weren't blind: the calculation, and our rules for which values count, were refined after results on those cases had been seen, though nothing was fitted to them."}, "values": {"host_band_gap_eV": 2.04, "stable_charges": [2, 0, -2], "further_charges_may_be_stable": true, "transition_levels": [{"charges": "+2/0", "above_valence_band_eV": 0.84, "below_conduction_band_eV": 1.2}, {"charges": "0/-2", "above_valence_band_eV": 1.7, "below_conduction_band_eV": 0.34}]}}, "DD-RSH-CAM": {"method": {"name": "DD-RSH-CAM supercell at one k-point, with the atoms relaxed from where r²SCAN+rVV10 left them after a search in PBEsol, and from the structures that were supplied afterwards, and corrected for its size, with r²SCAN+rVV10's changes of energy in a larger supercell of 120 atoms at four k-points", "program": "Our DFT code, after the semilocal runs in VASP 6.6.1, with our own scripts for the search, the relaxations and the size correction", "known_error": "As it's run here, against 9 measured levels of interstitials (all in Si or Ge), this method was 0.23 eV off on average, or 20% of the gap (54% at worst), and mostly too high, where guessing mid-gap is 26% off. Any that it didn't find in the gap (2) count as at its edge. That missed our pass mark, since it lacked over a fifth of the levels. It gave no value for 1 more. The tests of the method as it's run here weren't blind: the calculation, and our rules for which values count, were refined after results on those cases had been seen, though nothing was fitted to them."}, "values": {"host_band_gap_eV": 2.16, "stable_charges": [2, 0, -2], "further_charges_may_be_stable": true, "transition_levels": [{"charges": "+2/0", "above_valence_band_eV": 0.91, "below_conduction_band_eV": 1.25}, {"charges": "0/-2", "above_valence_band_eV": 1.76, "below_conduction_band_eV": 0.39}]}}}, "formation_energy_from_the_elements_in_mid_gap": {"about": "The guest comes from its element at 0 K, and any atom that it replaces returns to its own, so no compound limits their chemical potentials. The Fermi level is in the middle of HSE06's gap, and each method has its own lowest charge there. The elements have r²SCAN's structures and magnetic orders in each method, but for weak moments and moves worth under 0.05 eV, and any change that r²SCAN found in a larger supercell is added in each. Unless it's noted otherwise, the r²SCAN and rev-vdW-DF2 values are VASP's, shifted by our DFT code's difference from it on single points in r²SCAN. The HSE06 value comes from the same code and supercells as its levels, with no dispersion forces. The rev-vdW-DF2 value comes from single points in VASP on r²SCAN's structures and spins, at each charge within 0.5 eV of the lowest in r²SCAN. HSE06's and rev-vdW-DF2's formation energies haven't been checked against measurements.", "r²SCAN+rVV10": {"program": "VASP, shifted towards our DFT code", "charge": 0, "energy_eV": 0.74}, "HSE06": {"program": "our DFT code", "charge": 0, "energy_eV": 0.86, "by_charge_with_fermi_level_at_valence_band_top_eV": {"+2": -0.81, "0": 0.86, "−2": 4.26}}, "rev-vdW-DF2": {"program": "VASP, shifted towards our DFT code", "charge": 0, "energy_eV": 0.53}, "agreement": {"on_the_sign": "they agree", "spread_eV": 0.33, "spread_as_percent_of_the_mean_size": 46}}, "explaining_quantities": {"about": "These are for the first supercell, and the charges that came out stable, except those whose energy is only an estimate. Each functional relaxes from the last one's structure, and stops once it's predicted to gain under 8 meV more (16 in r²SCAN, after its first step), so distances may be a few hundredths of an Å off its own minimum, or still the last one's. One k-point can split bonds that should be equal, by as much as 6% for a soft centre in a narrow gap, and so a splitting of that size doesn't show a real distortion. A guest's move off its site may be false too. Orbitals are Kohn–Sham ones at the supercell's one k-point, which misses the band edges, and count from that functional's own valence-band top with no correction for the cell's charge, so they aren't transition levels. The nearest atoms needn't all be bonded.", "host_band_edges_on_r²SCAN+rVV10's_structure_with_the_mean_potentials_aligned": {"r²SCAN+rVV10": {"valence_band_top_eV": 0.0, "conduction_band_bottom_eV": 1.48}, "HSE06": {"valence_band_top_eV": -0.25, "conduction_band_bottom_eV": 1.75}}, "host_static_permittivity_in_r²SCAN_principal_values": [7.4, 12.0, 14.9], "r²SCAN+rVV10": {"moments_and_shares": "within VASP's atomic spheres", "by_charge": {"+2": {"nearest_atoms_Å": {"Se": [2.27, 2.29, 2.29], "As": [2.41]}, "largest_move_of_a_host_atom_Å": 1.68, "the_cell's_moment_μB": 0, "highest_filled_orbital": {"eV": -0.05, "percent_on_the_guest": 0}, "lowest_empty_orbital": {"eV": 1.18, "percent_on_the_guest": 0}}, "0": {"nearest_atoms_Å": {"Se": [2.27, 2.3, 2.3], "As": [2.37]}, "largest_move_of_a_host_atom_Å": 1.81, "the_cell's_moment_μB": 0, "highest_filled_orbital": {"percent_on_the_guest": 0}, "lowest_empty_orbital": {"eV": 1.48, "percent_on_the_guest": 0}}, "-2": {"nearest_atoms_Å": {"Se": [2.37, 2.38, 2.42], "As": [3.1]}, "largest_move_of_a_host_atom_Å": 3.19, "the_cell's_moment_μB": 0, "highest_filled_orbital": {"eV": 0.33, "percent_on_the_guest": 6}, "lowest_empty_orbital": {"eV": 1.59, "percent_on_the_guest": 0}}}}, "HSE06": {"moments_and_shares": "Hirshfeld's and Voronoi's, in our DFT code", "by_charge": {"+2": {"nearest_atoms_Å": {"Se": [2.28, 2.28, 2.29], "As": [2.4]}, "largest_move_of_a_host_atom_Å": 1.71, "the_cell's_moment_μB": 0, "highest_filled_orbital": {"eV": -0.05, "percent_on_the_guest": 0}, "lowest_empty_orbital": {"eV": 1.68, "percent_on_the_guest": 2}}, "0": {"nearest_atoms_Å": {"Se": [2.29, 2.29, 2.3], "As": [2.37]}, "largest_move_of_a_host_atom_Å": 1.85, "the_cell's_moment_μB": 0, "highest_filled_orbital": {"eV": 0.44, "percent_on_the_guest": 1}, "lowest_empty_orbital": {"eV": 2.03, "percent_on_the_guest": 2}}, "-2": {"nearest_atoms_Å": {"Se": [2.36, 2.39, 2.41], "As": [3.12]}, "largest_move_of_a_host_atom_Å": 3.23, "the_cell's_moment_μB": 0, "highest_filled_orbital": {"eV": 0.36, "percent_on_the_guest": 5}, "lowest_empty_orbital": {"eV": 2.16, "percent_on_the_guest": 0}}}}, "DD-RSH-CAM": {"moments_and_shares": "Hirshfeld's and Voronoi's, in our DFT code", "by_charge": {"+2": {"nearest_atoms_Å": {"Se": [2.28, 2.28, 2.29], "As": [2.4]}, "largest_move_of_a_host_atom_Å": 1.72, "the_cell's_moment_μB": 0, "highest_filled_orbital": {"eV": -0.05, "percent_on_the_guest": 0}, "lowest_empty_orbital": {"eV": 1.82, "percent_on_the_guest": 2}}, "0": {"nearest_atoms_Å": {"Se": [2.29, 2.29, 2.3], "As": [2.37]}, "largest_move_of_a_host_atom_Å": 1.85, "the_cell's_moment_μB": 0, "highest_filled_orbital": {"eV": 0.44, "percent_on_the_guest": 1}, "lowest_empty_orbital": {"eV": 2.16, "percent_on_the_guest": 2}}, "-2": {"nearest_atoms_Å": {"Se": [2.36, 2.39, 2.41], "As": [3.12]}, "largest_move_of_a_host_atom_Å": 3.23, "the_cell's_moment_μB": 0, "highest_filled_orbital": {"eV": 0.36, "percent_on_the_guest": 5}, "lowest_empty_orbital": {"eV": 2.29, "percent_on_the_guest": 0}}}}}, "structure": {"host": {"relaxed_in": "r²SCAN+rVV10", "relaxed_by": "our DFT code", "cell": {"a": 4.322, "b": 9.996, "c": 12.807, "beta": 109.2}, "sites": [["As", "4e", 0.108, 0.1757, 0.4892], ["As", "4e", 0.3747, 0.1973, 0.7645], ["Se", "4e", 0.1281, 0.6193, 0.5974], ["Se", "4e", 0.3178, 0.0911, 0.3468], ["Se", "4e", 0.4401, 0.702, 0.3782]], "starting_structure": "a measured one from the Crystallography Open Database"}, "defect_in_r²SCAN+rVV10": {"supercell_vectors_Å": [[0.0, 9.996, 0.0], [0.104, 0.0, 12.094], [12.967, 0.0, 0.006]], "the_16_nearest_atoms_from_the_guest_by_charge_Å": {"+2": [["Se", 0.94, -1.77, -1.06], ["Se", -1.09, 1.35, -1.49], ["Se", -1.25, -0.63, 1.81], ["As", 1.83, 1.28, 0.9], ["As", -1.93, -0.56, -2.72], ["As", 0.25, 0.57, 3.37], ["Se", 2.96, 1.45, -1.31], ["As", 2.4, -0.61, -2.61], ["Se", 3.23, -0.53, 1.75], ["Se", -1.23, 3.44, 1.39], ["Se", -3.56, -1.34, -1.05], ["As", -4.09, 0.74, 0.03], ["Se", 0.85, -3.57, 2.04], ["Se", 1.02, 0.59, -4.2], ["As", -0.64, -4.46, 0.36], ["Se", 0.82, 4.55, -1.33]], "0": [["Se", 0.93, -1.76, -1.1], ["Se", -1.12, 1.29, -1.53], ["Se", -1.37, -0.56, 1.76], ["As", 1.63, 1.2, 1.23], ["As", 0.12, 0.78, 3.25], ["As", -2.05, -0.66, -2.68], ["Se", 3.18, -0.55, 1.65], ["As", 2.42, -0.64, -2.73], ["Se", 3.1, 1.38, -1.62], ["Se", -1.27, 3.45, 1.28], ["Se", -3.56, -1.46, -0.94], ["Se", 0.81, -3.57, 1.97], ["As", -4.12, 0.66, 0.06], ["Se", 0.97, 0.57, -4.27], ["As", -0.67, -4.44, 0.27], ["Se", 0.71, -1.24, 4.43]], "-2": [["Se", -0.83, -1.97, -1.01], ["Se", 1.53, 0.69, -1.69], ["Se", 1.22, -1.4, 1.55], ["As", 0.36, 2.27, 2.08], ["As", -0.19, -0.41, 3.26], ["As", -1.14, 3.24, 0.28], ["Se", -3.07, -1.19, 1.54], ["Se", -3.05, 0.86, -1.81], ["As", 1.97, -1.41, -2.78], ["Se", 2.66, 2.01, 1.59], ["As", -2.35, -1.28, -2.72], ["As", 4.12, -0.28, -0.11], ["Se", -2.87, 2.55, 1.9], ["Se", 3.59, -2.33, -1.23], ["As", -4.5, 0.01, -0.07], ["Se", -0.93, -0.28, -4.46]]}}}, "notes": {"on all the methods": ["Charges from +4 to −2 were calculated, in a supercell of 60 atoms whose images lie 10.0 Å apart. There, at one mean-value k-point, away from Γ, VASP relaxed 173 defect structures with PBEsol, and then, with r²SCAN+rVV10, the best at each charge that the defect held. A relaxation stops, often at its first step in the second functional, once it is predicted to gain under 4 meV more in the first or 8 meV in the second (16 after its first step), and that gain is counted. One that runs out of steps may have up to 50 meV left. The size correction (after Kumagai and Oba) uses a static permittivity of 7.4 to 14.9 by axis. Of the structures in PBEsol, 60 began from random places, at charges of +4, +3, +2, +1 and 0, and three of these came to no usable end. Where PBEsol left other forms near the best there, the lowest few were relaxed in r²SCAN+rVV10 too. Last, six in PBEsol began from the best structure of a nearby charge. That stage, with its finds carried to nearby charges, lowered the first supercell's own state by 0.39 eV at +2, 0.57 eV at +1 and 0.53 eV at 0. After all that, two more structures were supplied, since other runs of ours suggested a lower state or a further stable charge. At −1 and −2 there were two that we had reached by relaxations, at this charge or others, from a starting structure with the guest in a host atom's place and that atom beside it. Each was relaxed in r²SCAN+rVV10 in the first supercell and, if it was sound there, in the larger one, which decides. At −1 and −2 it gave the only state that the defect holds by itself in r²SCAN+rVV10. This study's search in PBEsol hadn't reached −1 and −2. Each form that we had reached so was also tried in PBEsol at any nearby charge where it seemed promising, and only the best were supplied.", "But for what was supplied, only its likeliest places and some random ones were calculated, so a lower one may have been missed.", "A guest that takes a host atom's site, and leaves that atom between the others, can count as this defect too, but the search often misses such forms. The values aren't compared with those of the two as separate defects, which may cost less.", "At a charge of −2 it has in effect taken one As's site in the first supercell, so the atom without a site is the host's.", "Only the nearest neighbours are listed, so longer bonds may be left out.", "Every value leaves out spin–orbit coupling, which in r²SCAN+rVV10 hardly changes the host's gap.", "The host was relaxed with its symmetry kept. On a coarser k-mesh that both codes took, VASP's gap with the supercell's PAW files differs from our DFT code's in HSE06 by −0.006 eV (−0.3%), and in DD-RSH-CAM by +0.011 eV (+0.5%).", "DD-RSH-CAM's share of exact exchange comes from the electronic permittivity in r²SCAN, and wasn't made self-consistent. Fitted to the screening in the random-phase approximation on r²SCAN's bands, its inverse range is 1.20 Å⁻¹.", "The search can still miss a lower structure. In 91 settled defects of a random sample, twelve further random starting structures at each charge that they held lowered the least energy at some Fermi level by over 0.1 eV in 11, in r²SCAN's first supercell. The median of those falls was 0.4 eV (17% of the gap), and the largest 1.9 eV. Counting unstable charges too, 27 of 424 states fell by over 0.1 eV. This record's values include no such further random structures.", "At a charge of +2, the stage with random starts replaced the search's earlier state, for a gain of under 0.5 eV. That earlier state didn't go on to any larger supercell or hybrid, where it could be the lower. ", "To scale any error here, 0.1 eV is 5% of this crystal's gap in HSE06. The tests and other runs of ours that the methods' notes cite mostly used earlier builds of the programs."], "on r²SCAN+rVV10": ["Aligned by the mean electrostatic potential, HSE06's valence-band top lies 0.25 eV below r²SCAN+rVV10's, and its conduction-band bottom 0.26 eV above r²SCAN+rVV10's, whose gap is 1.48 eV with the supercell's settings. Unless it is said below, a deep level stays put while those edges move, so its depth changes by that edge's shift.", "With r²SCAN+rVV10, VASP also relaxed the states that are stable or nearly so in a larger supercell, of 120 atoms whose images lie 15.7 Å apart, and corrected them likewise. That changed their energies by +0.26 eV at +4, −0.12 eV at +2, −0.07 eV at +1, −0.06 eV at 0, +0.06 eV at −1 and +0.03 eV at −2. In that cell they and the perfect crystal were last relaxed with four k-points in place of one, which by itself changed their energies by up to 0.04 eV. The results include those changes, while the structures and the relaxation that follows a capture are the first cell's. Any other charge takes the change of the nearest one that was repeated. Counting from the valence-band top, the first cell alone gave (+2/0) at 0.75 eV; (0/−2) at 1.60 eV.", "The level (+2/0) takes more than one electron at once, but there the charge +1 lies 0.02 eV higher, so near that a negative U isn't shown. The level (0/−2) takes more than one electron at once, but there the charge −1 lies 0.09 eV higher, so near that a negative U isn't shown.", "At a charge of +2, it has 3 Se at 2.28 Å and 1 As at 2.41 Å, and one As atom has moved 1.7 Å away from it. At a charge of 0, it has 3 Se at 2.27 to 2.30 Å and 1 As at 2.37 Å, and one As atom has moved 1.8 Å away from it. At a charge of −2, it has 3 Se at 2.37 to 2.42 Å, and one As atom has moved 3.2 Å away from it.", "At a charge of +4 it or the atoms near it can rearrange, but the best such structure that was found misses being stable by 0.64 eV where it comes nearest: it has 6 Se at 2.42 to 2.64 Å.", "From its element at 0 K, whatever else that would form, it costs 1.05 eV less.", "At a charge of +2 the defect can capture an electron from the conduction-band bottom, which frees 1.20 eV. The atoms then move, by 5.1 amu^½ Å in mass-weighted distance, and give 0.39 eV to phonons, so the emission peaks at 0.80 eV. The two states' parabolas cross 0.41 eV up, which is the classical barrier to capture without light. Any error in HSE06's gap passes into these energies. This capture is at the level (+2/+1), 0.80 eV above the valence-band top and 1.20 eV below the conduction-band bottom. That isn't among the levels above, since the state at a charge of +1 misses being stable by 0.02 eV where it comes nearest. In that state, with one unpaired electron and 47% of the atoms' spin on one As and one Se, it has 3 Se at 2.27 to 2.30 Å and 1 As at 2.38 Å, and one As atom has moved 1.7 Å away from it. With the atoms held, the captured electron's level lies near its band as the supercell's own run has that, which needn't be at the edge from which these energies count. So it may be mixed with that band's states, which would weaken the forces, and the phonons' energy, the Huang–Rhys factor and any emission's width aren't settled. In our tests of an earlier version of this method in GaN, emission peaks were 0.15 to 0.9 eV too low, or 4 to 26% of its gap.", "At a charge of +4 and 0 at least one starting structure didn't settle, or moved atoms too far out for this cell, and is left out. The study stops at a charge of −2, though the defect may have room for more electrons. So a level may be missing, and the formation energy too high where the Fermi level is high.", "The size correction reaches 2.3 eV in the first supercell, so the energy at a charge of +4 is less sure.", "The chemical potentials rest on energies at 0 K in r²SCAN+rVV10, by our DFT code, of the elements, the host and any competing phases, each relaxed within its symmetry and searched for lower magnetic states in small cells. Those phases were picked from lists of known and predicted crystals by earlier calculations and learned potentials' estimates, so one may have been missed. Unmeasured cells that seem to be only the host with a little of the guest weren't counted."], "on HSE06": ["Our DFT code then relaxed the perfect cell and seven of the defect's structures in HSE06, on the same lattice but without dispersion forces. The perfect cell's atoms moved by up to 0.03 Å, which gained 0.11 eV, and the defect's structures were given the same moves beforehand. The valence-band top and the gap of 2.04 eV are HSE06's by our DFT code for the crystal's own cell, whose atoms were relaxed likewise, but on a k-mesh and with its symmetry kept. That widened the gap by 0.04 eV.", "At each structure's end our DFT code searched for a lower electronic state, with the net spin free. The atoms were held in that search, so it can miss a state that is lower only once they have moved. For the states that count it found none more than 0.03 eV lower.", "Last, this hybrid relaxed the defect straight from each supplied structure. At −1 and −2 that gave the state that counts, whose gain on relaxing is from there.", "With r²SCAN+rVV10, VASP also relaxed the states that are stable or nearly so in a larger supercell, of 120 atoms whose images lie 15.7 Å apart, and corrected them likewise. That changed their energies by +0.26 eV at +4, −0.12 eV at +2, −0.07 eV at +1, −0.06 eV at 0, +0.06 eV at −1 and +0.03 eV at −2. In that cell they and the perfect crystal were last relaxed with four k-points in place of one, which by itself changed their energies by up to 0.04 eV. HSE06 wasn't run in that cell, and its energies at those charges are given the same changes. Any other charge takes the change of the nearest one that was repeated.", "As the Fermi level rises through the gap, the defect's charge goes from +2 to 0, then −2. (+2/0) lies 0.84 eV above the valence-band top and 1.20 eV below the conduction-band bottom. It takes more than one electron at once, but there the charge +1 lies 0.06 eV higher, so near that a negative U isn't shown. (0/−2) lies 1.70 eV above the valence-band top and 0.34 eV below the conduction-band bottom. It takes more than one electron at once (negative U), and there the charge −1 lies 0.21 eV higher.", "Counting from the valence-band top, the study from r²SCAN+rVV10's energies, in HSE06's gap of 2.00 eV on r²SCAN's structure, has (+2/0) at 0.78 eV; (0/−2) at 1.65 eV.", "At a charge of +2, it has 3 Se at 2.28 Å and 1 As at 2.40 Å, and one As atom has moved 1.7 Å away from it. At a charge of 0, it has 3 Se at 2.29 Å and 1 As at 2.37 Å, and one As atom has moved 1.8 Å away from it. At a charge of −2, it has 3 Se at 2.36 to 2.41 Å, and one As atom has moved 3.2 Å away from it.", "At a charge of +4 it can rearrange, but the best such structure that was found misses being stable by 0.62 eV where it comes nearest: it has 6 Se at 2.38 to 2.62 Å.", "The defect's own relaxation in HSE06 gained 0.08 eV at +4, 0.04 eV at +3, 0.02 eV at +2, 0.03 eV at +1, 0.03 eV at 0, 0.02 eV at −1 and 0.04 eV at −2.", "The following capture's numbers are only for information, and aren't settled, since one of its two states isn't counted as stable. At a charge of +2 the defect can capture an electron from the conduction-band bottom, which frees 1.14 eV. The atoms then move, by 5.5 amu^½ Å in mass-weighted distance, and give 0.43 eV to phonons, so the emission peaks at 0.71 eV. By the forces that set off that motion, the phonons' mean energy is 16 meV, and so the Huang–Rhys factor is 27. That makes the band 0.20 eV wide at half its height in the cold, and 0.36 eV at 300 K. The two states' parabolas cross 0.29 eV up, which is the classical barrier to capture without light. Any error in HSE06's gap passes into these energies. This capture is at the level (+2/+1), 0.90 eV above the valence-band top and 1.14 eV below the conduction-band bottom. That isn't among the levels above, since the state at a charge of +1 misses being stable by 0.06 eV where it comes nearest. In that state, with one unpaired electron and 45% of the atoms' spin on one As and one Se, it has 3 Se at 2.29 Å and 1 As at 2.37 Å, and one As atom has moved 1.8 Å away from it.", "At a charge of +4 and 0 at least one starting structure didn't settle, or moved atoms too far out for this cell, and is left out. The study stops at a charge of −2, though the defect may have room for more electrons. So a level may be missing where the Fermi level is high."], "on DD-RSH-CAM": ["Our DFT code then relaxed the perfect cell and seven of the defect's structures in DD-RSH-CAM, on the same lattice but without dispersion forces. The perfect cell's atoms moved by up to 0.03 Å, which gained 0.12 eV, and the defect's structures were given the same moves beforehand. The valence-band top and the gap of 2.16 eV are DD-RSH-CAM's by our DFT code for the crystal's own cell, whose atoms were relaxed likewise, but on a k-mesh and with its symmetry kept. That widened the gap by 0.04 eV. DD-RSH-CAM's share of exact exchange falls from 100% at short range to 11% at long range, which is the inverse of the crystal's electronic permittivity, and is half way between at 0.4 Å.", "At each structure's end our DFT code searched for a lower electronic state, with the net spin free. The atoms were held in that search, so it can miss a state that is lower only once they have moved. For the states that count it found none more than 0.03 eV lower.", "Last, this hybrid relaxed the defect straight from each supplied structure. At −1 and −2 that gave the state that counts, whose gain on relaxing is from there.", "With r²SCAN+rVV10, VASP also relaxed the states that are stable or nearly so in a larger supercell, of 120 atoms whose images lie 15.7 Å apart, and corrected them likewise. That changed their energies by +0.26 eV at +4, −0.12 eV at +2, −0.07 eV at +1, −0.06 eV at 0, +0.06 eV at −1 and +0.03 eV at −2. In that cell they and the perfect crystal were last relaxed with four k-points in place of one, which by itself changed their energies by up to 0.04 eV. DD-RSH-CAM wasn't run in that cell, and its energies at those charges are given the same changes. Any other charge takes the change of the nearest one that was repeated.", "As the Fermi level rises through the gap, the defect's charge goes from +2 to 0, then −2. (+2/0) lies 0.91 eV above the valence-band top and 1.25 eV below the conduction-band bottom. It takes more than one electron at once, but there the charge +1 lies 0.06 eV higher, so near that a negative U isn't shown. (0/−2) lies 1.76 eV above the valence-band top and 0.39 eV below the conduction-band bottom. It takes more than one electron at once (negative U), and there the charge −1 lies 0.22 eV higher.", "Counting from the valence-band top, the study from r²SCAN+rVV10's energies, in HSE06's gap of 2.0 eV, has (+2/0) at 0.78 eV; (0/−2) at 1.65 eV. That puts (+2/0) 1.22 eV and (0/−2) 0.35 eV below HSE06's conduction-band bottom.", "At a charge of +2, it has 3 Se at 2.28 Å and 1 As at 2.40 Å, and one As atom has moved 1.7 Å away from it. At a charge of 0, it has 3 Se at 2.29 Å and 1 As at 2.37 Å, and one As atom has moved 1.8 Å away from it. At a charge of −2, it has 3 Se at 2.36 to 2.41 Å, and one As atom has moved 3.2 Å away from it.", "At a charge of +4 it can rearrange, but the best such structure that was found misses being stable by 0.48 eV where it comes nearest: it has 6 Se at 2.38 to 2.62 Å.", "The defect's own relaxation in DD-RSH-CAM gained 0.08 eV at +4, 0.04 eV at +3, 0.03 eV at +2, 0.03 eV at +1, 0.03 eV at 0, 0.02 eV at −1 and 0.04 eV at −2.", "The following capture's numbers are only for information, and aren't settled, since one of its two states isn't counted as stable. At a charge of +2 the defect can capture an electron from the conduction-band bottom, which frees 1.18 eV. The atoms then move, by 5.5 amu^½ Å in mass-weighted distance, and give 0.42 eV to phonons, so the emission peaks at 0.77 eV. By the forces that set off that motion, the phonons' mean energy is 16 meV, and so the Huang–Rhys factor is 26. That makes the band 0.19 eV wide at half its height in the cold, and 0.35 eV at 300 K. The two states' parabolas cross 0.35 eV up, which is the classical barrier to capture without light. Any error in DD-RSH-CAM's gap passes into these energies. This capture is at the level (+2/+1), 0.97 eV above the valence-band top and 1.18 eV below the conduction-band bottom. That isn't among the levels above, since the state at a charge of +1 misses being stable by 0.06 eV where it comes nearest. In that state, with one unpaired electron and 44% of the atoms' spin on one As and one Se, it has 3 Se at 2.29 Å and 1 As at 2.38 Å, and one As atom has moved 1.8 Å away from it.", "At a charge of +4 and 0 at least one starting structure didn't settle, or moved atoms too far out for this cell, and is left out. The study stops at a charge of −2, though the defect may have room for more electrons. So a level may be missing where the Fermi level is high."]}, "run_times": ["HSE06 single point, with a search for lower states, in our DFT code, 2 runs (60 to 61 atoms): 222 to 503 s each on 8 vCPUs (AMD EPYC).", "HSE06 relaxation, with a search for lower states, in our DFT code (60 atoms): 16 s on one H200.", "HSE06 band edges of the host in our DFT code (20 atoms): 18 s on 16 vCPUs (AMD EPYC).", "HSE06 relaxation of the host's own cell in our DFT code (20 atoms): 133 s on 8 vCPUs (Intel Xeon).", "HSE06 band edges of the host in our DFT code (20 atoms): 52 s on 8 vCPUs (AMD EPYC).", "HSE06 relaxation, with a search for lower states, in our DFT code, 5 runs (61 atoms): 449 to 1,539 s each on 8 vCPUs (AMD EPYC, Intel Xeon).", "DD-RSH-CAM single point, with a search for lower states, in our DFT code, 2 runs (60 to 61 atoms): 384 to 628 s each on 8 vCPUs (AMD EPYC, Intel Xeon).", "DD-RSH-CAM relaxation, with a search for lower states, in our DFT code, 6 runs (60 to 61 atoms): 313 to 1,664 s each on 8 vCPUs (AMD EPYC, Intel Xeon).", "DD-RSH-CAM band edges of the host in our DFT code (20 atoms): 24 s on 16 vCPUs (AMD EPYC).", "DD-RSH-CAM relaxation of the host's own cell in our DFT code (20 atoms): 84 s on 8 vCPUs (AMD EPYC).", "DD-RSH-CAM band edges of the host in our DFT code (20 atoms): 127 s on 8 vCPUs (Intel Xeon).", "HSE06 relaxation, with a search for lower states, in our DFT code, 2 runs (61 atoms): 16 to 24 s each on one H100.", "DD-RSH-CAM relaxation, with a search for lower states, in our DFT code, 2 runs (61 atoms): 26 to 31 s each on one H100.", "HSE06 single point of a reference in our DFT code (2 atoms): 7 s on 8 vCPUs (AMD EPYC).", "r²SCAN+rVV10 single point, with a search for lower states, in our DFT code, 4 runs (60 to 61 atoms): 83 to 201 s each on 8 vCPUs (AMD EPYC, Intel Xeon).", "r²SCAN+rVV10 single point of a reference in our DFT code (2 atoms): 3 s on 8 vCPUs (AMD EPYC).", "G₀W₀ of the host in our DFT code (20 atoms): 68 s on 16 vCPUs (Intel Xeon).", "G₀W₀ of a doped supercell in our DFT code, 2 runs (61 atoms): 275 to 581 s each on 16 vCPUs (Intel Xeon)."]}